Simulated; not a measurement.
{"formula": "Sc4TiAs5", "space_group": "I4/m", "property": "Bader charges", "method": {"name": "r²SCAN, with Bader's analysis of the density", "program": "our DFT code", "known_error": "In our tests on over 100 crystals, our DFT code's and VASP's mean charges of an element differed by 0.01 e in the median, and by about 0.3 e at most, in perchlorates, where our DFT code's match a calculation with all the electrons."}, "notes": ["Sites are numbered by element in the order of the structure's list, and are given only where an element's atoms differ by 0.05 e or more.", "A Bader charge is not an oxidation state: in a salt it's usually smaller, and in an alloy it also counts how the atoms share the space.", "Our own script averages the atoms' charges, and gives any maximum of the density on a bond between two like atoms of a non-metal or metalloid to those atoms.", "Electrons between the atoms, as in an electride, count as an atom's unless the density has a maximum there."], "structure": {"cell": {"a": 8.546, "c": 5.408}, "sites": [["Sc", "8h", 0.1996, 0.4029, 0], ["Ti", "2a", 0, 0, 0], ["As", "2b", 0, 0, 0.5], ["As", "8h", 0.0981, 0.7075, 0]], "relaxed_in": "r²SCAN", "starting_structure": "a calculated one from the Alexandria database"}, "values": {"mean_charges_e": {"Sc": 1.65, "Ti": 1.56, "As": -1.63}, "charges_of_unlike_sites_e": {"As1": -1.59, "As2": -1.64}, "mean_basin_volumes_Å3": {"Sc": 10.9, "Ti": 10.9, "As": 28.6}}, "ground_state": {"method": "r²SCAN", "program": "our DFT code", "energy_above_hull_meV_per_atom": 29, "magnetic_order": "none"}, "run_times": {"this_property": ["Our DFT code, r²SCAN single point with Bader charges (10 atoms, 500 k-points): 29 s on 4 vCPUs (AMD EPYC)."]}}